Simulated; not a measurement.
{"formula": "Tb3CuSiS7", "space_group": "P6_3", "property": "dielectric response", "method": {"name": "r²SCAN perturbation theory, at 0 K", "program": "our DFT code", "known_error": "In our tests against measurements, in r²SCAN, electronic permittivities over 5, in transition metals' compounds, were typically 16% too high (12 crystals), and static ones under 20 in those compounds were 13% off (10, mostly measured at room temperature), but no tested crystal had 4f in the core without being an oxide."}, "notes": ["Our six compounds of Cu had electronic permittivities 15 to 38% too high.", "The indices and the reflectance, at normal incidence, hold well below the gap and above the vibrations, and the polarisability is by Clausius and Mossotti's relation. A single permittivity is a mean over directions, and the single index and the reflectance follow from the mean electronic permittivity. The principal indices are listed lowest first, and the birefringence is their spread.", "Tensors have x along a and y in the plane of a and b, and a Born tensor is that of the atom at its site's listed position, with a row for each direction of the field. An element's sites are numbered in the structure's order.", "The listed frequencies are harmonic, at Γ and transverse, with each degenerate set given once. Stability away from Γ wasn't calculated.", "The static permittivity is for a cell that keeps its shape, so it leaves out any part from a piezoelectric strain.", "The remaining notes are on the crystal's structure and ground state.", "Tb is calculated as trivalent, with its 4f electrons held in the core, so their moment and levels are left out. Its PAW file is pslibrary's, regenerated with an added f projector that was set by agreement with VASP.", "r²SCAN puts Cu's and Ag's filled d levels too high, so such a compound's gap is typically 0.6 to 1.1 eV too narrow, and can close."], "values": {"static_permittivity": 15.1, "electronic_permittivity": 6.9, "ionic_permittivity": 8.19, "refractive_index": 2.63, "principal_refractive_indices": [2.584, 2.647, 2.647], "birefringence": 0.063, "reflectance_below_the_gap": 0.201, "electronic_polarisability_Å3_per_formula_unit": 38.3, "static_permittivity_tensor": [[14.3, 0, 0], [0, 14.3, 0], [0, 0, 16.6]], "electronic_permittivity_tensor": [[7.01, 0, 0], [0, 7.01, 0], [0, 0, 6.68]], "born_charges_e": [{"site": "Tb", "mean": 4.0, "tensor": [[3.38, -0.2, -0.32], [-0.1, 4.88, -0.52], [-0.21, -0.1, 3.74]]}, {"site": "Cu", "mean": 0.26, "tensor": [[0.14, -0.02, 0], [0.02, 0.14, 0], [0, 0, 0.51]]}, {"site": "Si", "mean": 2.94, "tensor": [[2.74, 0.22, 0], [-0.22, 2.74, 0], [0, 0, 3.34]]}, {"site": "S1", "mean": -2.11, "tensor": [[-1.87, -0.06, 0], [0.06, -1.87, 0], [0, 0, -2.6]]}, {"site": "S2", "mean": -2.25, "tensor": [[-2.72, -0.16, -0.07], [-0.27, -1.53, 0.14], [0.03, 0.14, -2.51]]}, {"site": "S3", "mean": -2.11, "tensor": [[-2.54, 0.16, -0.01], [0.26, -2.15, 0.22], [-0.13, 0.16, -1.65]]}], "infrared_active_frequencies_cm-1": [50, 72, 77, 105, 131, 138, 141, 153, 173, 176, 200, 221, 232, 244, 259, 294, 306, 325, 337, 401, 503, 555], "permittivity_that_each_adds": [0.44, 0.45, 0.06, 0.14, 0.52, 2.02, 0.41, 0.02, 1.67, 0.23, 0.04, 0.02, 0.23, 0.02, 1.35, 0.09, 0.02, 0.03, 0.0, 0.0, 0.27, 0.13], "other_optical_frequencies_cm-1": [79, 86, 87, 89, 101, 107, 119, 127, 156, 176, 186, 213, 223, 230, 252, 266, 269, 295, 306, 312, 333, 400, 521, 561], "highest_polar_longitudinal_frequency_cm-1": 574}, "structure": {"cell": {"a": 9.91, "c": 5.696}, "sites": [["Tb", "6c", 0.128, 0.3572, 0], ["Cu", "2a", 0, 0, 0.4608], ["Si", "2b", "1/3", "2/3", 0.589], ["S", "2b", "1/3", "2/3", 0.2205], ["S", "6c", 0.0928, 0.256, 0.4751], ["S", "6c", 0.1076, 0.5842, 0.7367]], "relaxed_in": "r²SCAN", "starting_structure": "a calculated one from the Materials Project"}, "ground_state": {"method": "r²SCAN", "program": "our DFT code", "energy_above_hull_meV_per_atom": 0, "magnetic_order_without_4f_moments": "none"}, "notes_on_the_results": {"notes": ["Of the 8.19 that the ions add to the mean permittivity, 2.02 comes from the vibration at 138 cm⁻¹ (kinetic energy 57% S, 24% Tb and 19% Si), 1.67 from that at 173 cm⁻¹ (66% S and 25% Tb) and 1.35 from that at 259 cm⁻¹ (84% S). The lowest vibration that adds 0.1 or more is at 50 cm⁻¹ (80% Tb and 14% S), and adds 0.44. The polar vibrations' mean frequency, weighted by what each adds and taken over inverse squares, is 123 cm⁻¹.", "The lowest optical vibration's kinetic energy is 80% Tb and 14% S, and the highest one's 62% Si and 38% S."]}, "run_times": {"this_property": ["Our DFT code, r²SCAN DFPT Γ-point phonons, permittivity and Born charges with their ground state (24 atoms, 45 k-points, 288-point k-mesh for the field's response in a reduced basis): 22 min on 16 vCPUs (AMD EPYC)."]}}